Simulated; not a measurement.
{"formula": "Y2(CN2)3", "space_group": "C2/m", "property": "Seebeck coefficient against doping and temperature", "of": {"carriers": "holes"}, "method": {"name": "Boltzmann equation at a constant relaxation time, on HSE06's bands with spin–orbit coupling, as our own script fitted them to its levels and r²SCAN's", "program": "The DFT code and BoltzTraP2 26.3.1", "known_error": "In our only tests with gaps over 1 eV in r²SCAN, on three oxides and TiCoSb, whose gaps reach 2.2 eV, it fell short of all 14 measured coefficients, typically by a third."}, "notes": ["BoltzTraP2 interpolated the bands from 541 k-points that symmetry leaves distinct, and misses further points near the edges by about 1 meV.", "Each mass is that of one parabolic band with as many holes and the same conductivity or Seebeck coefficient.", "While one sign of carrier conducts, the coefficient depends on how the relaxation time changes with energy, and not on its length. The second set of values has scattering in proportion to the density of states, which in doped crystals missed measurements by more, nearly always falling short, and sometimes had the wrong sign.", "The highest power factor is sought among the dopings of 10¹⁷ to 10²¹ per cm³ that give the coefficient the carriers' own sign, and leave the Fermi level within 0.5 eV of the gap.", "Doping only moves the Fermi level in the static crystal's bands, which is crude at 10²¹ per cm³. Phonon drag and polarons are left out, and whether the crystal can be so doped or so heated isn't calculated.", "The remaining notes are on the crystal's structure and ground state.", "The gap in r²SCAN is typically 20 to 30% too narrow, by our tests."], "caution": "Some of these results are doubtful; see the notes after them.", "values": {"net_doping_per_cm3": [1e+18, 1e+19, 1e+20, 1e+21], "seebeck_coefficient_microvolt_per_K": {"300 K": [625, 427, 232, 68], "600 K": [704, 506, 310, 129], "900 K": [754, 556, 359, 171]}, "seebeck_coefficient_with_scattering_by_density_of_states_microvolt_per_K": {"300 K": [589, 391, 199, 30], "600 K": [660, 461, 264, 77], "900 K": [705, 507, 309, 120]}, "seebeck_coefficient_by_axis_microvolt_per_K": {"best conducting": {"300 K": [627, 429, 234, 72], "600 K": [706, 508, 311, 128], "900 K": [748, 550, 352, 159]}, "second": {"300 K": [618, 420, 223, 44], "600 K": [685, 487, 289, 108], "900 K": [746, 548, 352, 173]}, "third": {"300 K": [624, 426, 232, 99], "600 K": [762, 564, 371, 220], "900 K": [860, 662, 465, 283]}}, "conductivity_over_relaxation_time_1e18_per_ohm_m_s": {"300 K": [0.016, 0.16, 1.5, 12], "600 K": [0.013, 0.13, 1.2, 11], "900 K": [0.01, 0.1, 1.0, 8.9]}, "conductivity_over_relaxation_time_by_axis_1e18_per_ohm_m_s": {"best conducting": {"300 K": [0.036, 0.36, 3.5, 30], "600 K": [0.03, 0.3, 2.9, 25], "900 K": [0.024, 0.24, 2.4, 21]}, "second": {"300 K": [0.0091, 0.091, 0.88, 6.0], "600 K": [0.0066, 0.066, 0.64, 4.7], "900 K": [0.005, 0.05, 0.49, 4.0]}, "third": {"300 K": [0.0016, 0.016, 0.15, 1.3], "600 K": [0.0015, 0.015, 0.15, 1.6], "900 K": [0.0018, 0.018, 0.19, 2.0]}}, "fermi_level_below_the_valence_band_top_eV": {"300 K": [-0.13, -0.07, 0.0, 0.11], "600 K": [-0.31, -0.19, -0.07, 0.09], "900 K": [-0.52, -0.34, -0.16, 0.05]}, "conductivity_mass_in_electron_masses": {"300 K": [1.8, 1.8, 1.9, 2.3], "600 K": [2.2, 2.2, 2.3, 2.7], "900 K": [2.7, 2.7, 2.8, 3.2]}, "seebeck_mass_in_electron_masses": {"300 K": [2.8, 2.8, 2.7, 2.3], "600 K": [2.6, 2.6, 2.6, 2.5], "900 K": [2.5, 2.5, 2.5, 2.5]}, "highest_power_factor_over_relaxation_time_1e10_W_per_m_K2_s": {"300 K": 9.2, "600 K": 19, "900 K": 26}, "doping_at_that_power_factor_per_cm3": {"300 K": 2e+20, "600 K": 6e+20, "900 K": 1e+21}, "seebeck_coefficient_at_that_power_factor_microvolt_per_K": {"300 K": 164, "600 K": 167, "900 K": 174}, "gap_of_these_bands_eV": 3.57}, "structure": {"cell": {"a": 14.299, "b": 3.779, "c": 5.219, "beta": 95.94}, "sites": [["Y", "4i", 0.1342, 0, 0.5704], ["C", "2a", 0, 0, 0], ["C", "4i", 0.3284, 0, 0.9057], ["N", "4i", 0.0119, 0, 0.2354], ["N", "4i", 0.31, 0, 0.6682], ["N", "4i", 0.3434, 0, 0.1376]], "relaxed_in": "r²SCAN", "starting_structure": "a calculated one from the Materials Cloud three-dimensional crystals database, as copied in the data set Massive Atomic Diversity"}, "ground_state": {"method": "r²SCAN", "program": "dft", "energy_above_hull_meV_per_atom": 0, "magnetic_order": "none"}, "notes_on_the_results": {"notes": ["The bands are r²SCAN's, corrected by a fit to HSE06's own levels at 61 k-points. Near the edges the fit misses a point that is left out of it by about 1 meV, on average.", "The bands have a gap of 3.57 eV, against a gap of 2.78 eV in r²SCAN with spin–orbit coupling.", "Within 0.3 eV of their top, the valence bands have maxima at the zone-boundary point k = (1, 0, 0) (one valley). Here k is in the reciprocal axes of the conventional cell. Valleys with a barrier of under 15 meV between them count as one.", "The values without an axis are for grains of all orientations side by side. In so low a symmetry the axes are the conductivity's principal ones, which are found anew at each doping and temperature. It can conduct under 5% as well along the third as it does at best, so the coefficient there is of little use."]}, "run_times": {"this_property": ["r²SCAN+SOC single point with band energies, 8 runs (11 atoms, 72 k-points): from 8 s (bands at 16 k-points) to 48 s (bands at 107 k-points) on 16 vCPUs, summing to 3.7 min.", "Gaussian-process model of a hybrid's correction to the bands, 3 runs: 2 to 3 s each on 4 vCPUs (AMD EPYC), summing to 7 s.", "HSE06+SOC single point with band energies, 2 runs (11 atoms, 36 k-points, light settings): 3.0 min (bands at 20 k-points) and 5.3 min (bands at 28 k-points) on 16 vCPUs (AMD EPYC).", "BoltzTraP2, band interpolation and Boltzmann transport (11 atoms, 5 bands, 541 irreducible k-points): 9 s on 4 vCPUs (AMD EPYC).", "BoltzTraP2, band interpolation and search for valleys (11 atoms, 5 bands, 541 irreducible k-points): 7 s on 4 vCPUs (AMD EPYC).", "Together these used 3.2 vCPU-hours."]}}